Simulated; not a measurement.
{"formula": "Pu2TeI2", "space_group": "R-3m", "property": "one free layer's structure and bands, and the energy to peel it off the crystal", "method": {"name": "r²SCAN+rVV10", "program": "dft", "known_error": "Layers with moments or a Hubbard U are all but untested against measurement, and in our tests of r²SCAN+rVV10 on others its exfoliation energies lay within the wide scatter of measurements for three crystals and 35% under the one measurement for a fourth, and of gapless layers only graphene has been compared, whose work function it put 0.3 eV too low."}, "notes": ["The layer's values leave out spin–orbit coupling.", "The free layer keeps the order of spins that it has within the crystal, and no other was tried.", "Without a Hubbard U, r²SCAN can turn an insulating oxide or halide with moments into a metal, so the real layer may have a gap.", "With f moments and little or no gap, the free layer can settle with other f orbitals filled than the crystal has, which isn't checked directly, and which probably made an exfoliation energy about 75% too large in one test.", "The shortest contact between the crystal's layers is I–I.", "The layer was relaxed with about 14 Å of vacuum between its images, keeping its symmetry, and wasn't tested for distortions or unstable vibrations. Its cell is converged to about 0.3% by its stress, with any steps made between relaxations in fixed cells.", "The space group and the ground state are the bulk crystal's, as are the sizes of the errors in the later notes, though their warnings about the method hold for the layer too.", "The remaining notes are on the crystal's structure and ground state.", "A partly filled 5f shell has several states in r²SCAN, and a calculation can end in one that is up to 0.1 eV per atom above the lowest, with another gap and another ranking of the magnetic orders. In our tests, r²SCAN's volumes for metals with moments on plutonium ran from 6% too small to 10% too large.", "The ground state's moments on plutonium are the spins alone, without the orbital moments that spin–orbit coupling brings. The real moments on plutonium, and their order, may be quite different, and in many such metals they vanish.", "DFT can miss strong correlation in the 5f bands of plutonium, so the real states at the Fermi level may be quite different.", "Without a U, r²SCAN+rVV10 can turn an insulating oxide or halide with moments into a metal.", "r²SCAN+rVV10 can give a metal moments that are too large, or that the real one lacks, and can choose the wrong order."], "caution": "The crystal's structure or ground state is in some doubt; see the notes after the results.", "structure": {"free_layer": {"layer_group_in_its_standard_setting": "p-3m1", "cell": {"a": 4.392, "b": 4.392, "gamma": 120.0}, "columns": ["element", "x", "y", "height_Å", "moment_within_its_sphere_μB"], "atoms": [["Pu", 0.6667, 0.3333, -1.851, 5.42], ["Pu", 0.3333, 0.6667, 1.851, 5.42], ["Te", 0.0, 0.0, 0.0, -0.07], ["I", 0.3333, 0.6667, -3.8, -0.04], ["I", 0.6667, 0.3333, 3.8, -0.04]], "relaxed_in": "r²SCAN+rVV10"}, "bulk_crystal": {"cell": {"a": 4.392, "c": 32.701}, "sites": [["Pu", "6c", 0, 0, 0.3898], ["Te", "3a", 0, 0, 0], ["I", "6c", 0, 0, 0.2175]], "relaxed_in": "r²SCAN+rVV10", "starting_structure": "a calculated one, made by putting other elements into a structure from the Materials Project or the Crystallography Open Database and relaxing it with the learned potential PET-OMat"}}, "values": {"exfoliation_energy_meV_per_Å2": 14.2, "exfoliation_energy_meV_per_atom": 47, "layer_band_gap_eV": 0.0, "layer_work_function_eV": 3.95, "layer_magnetic_order": "ferromagnetic", "layer_net_moment_μB_per_formula_unit": 11.94, "layer_thickness_between_outermost_nuclei_Å": 7.6, "layer_strain_when_freed_percent": 0.0, "layer_spacing_in_the_crystal_Å": 10.9, "shortest_contact_between_layers_Å": 4.18}, "ground_state": {"method": "r²SCAN+rVV10", "program": "dft", "energy_above_hull_meV_per_atom": 0, "magnetic_order": "ferromagnetic", "kind_of_order_is_decided_in_this_method": false}, "notes_on_the_results": {"notes": ["The remaining notes are on the crystal's structure and ground state.", "The magnetic order is undecided, since the lowest states are too close to rank with confidence.", "Spin–orbit coupling takes the ground state's density of states at the Fermi level from 0.44 to 1.52 per eV per atom. So large a change may come from a sharp peak, and is then unreliable."]}, "run_times": {"this_property": ["r²SCAN+rVV10 single point, 3 runs (5 atoms, 1,014 k-points, spin-polarised): 3.0 to 7.2 min each on 16 vCPUs (AMD EPYC), summing to 16 min.", "r²SCAN+rVV10 single point, 2 runs (5 atoms, 169 k-points, spin-polarised, cell with vacuum): 60 to 61 s each on 4 vCPUs (AMD EPYC).", "r²SCAN+rVV10 single point (5 atoms, 1,014 k-points, spin-polarised): 4.3 min on 32 vCPUs (AMD EPYC).", "r²SCAN+rVV10 relaxation in a fixed cell, 2 runs (5 atoms, 169 k-points, spin-polarised, cell with vacuum): 34 s (3 steps) and 52 s (4 steps) on 16 vCPUs (AMD EPYC).", "r²SCAN+rVV10 single point with band energies, 2 runs (5 atoms, 169 k-points, spin-polarised, cell with vacuum): 21 s (bands at 20 k-points) and 37 s (bands at 77 k-points) on 16 vCPUs (AMD EPYC).", "Together these used 7.3 vCPU-hours."]}}